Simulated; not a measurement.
{"material": "amorphous Fe₆₀Ti₁₉B₁₄Si₇", "nominal_atomic_percent": {"B": 14.0, "Fe": 60.0, "Si": 7.0, "Ti": 19.0}, "how_its_cells_were_made": "The learned potential PET-OMat-S 1.0 cooled 4 melts of about 100 atoms (starting temperature 2400 to 2800 K) at 67 to 78 K/ps, with its pressure corrected to DFT's, to 45% of their starting temperature, and then to 300 K in a few ps. VASP, in r²SCAN at one k-point, with collinear spin from a ferromagnetic start, then relaxed each glass's atoms and volume at 0 K. So fast a quench leaves more disorder than a real glass has, and the composition may really crystallise or unmix.", "cell": "Number 4 of 4. One cell's values scatter about the glass's.", "atoms_in_the_cell": {"B": 14, "Fe": 60, "Si": 7, "Ti": 19}, "structure": {"method": "A learned potential's quench, relaxed in r²SCAN by VASP.", "cubic_cell_side_angstrom": 10.574, "positions_angstrom": {"B": [[7.25, 1.92, 8.67], [0.56, 7.11, 8.5], [5.0, 2.1, 6.35], [7.43, 0.25, 3.88], [9.8, 6.71, 9.66], [3.18, 5.29, 10.37], [5.61, 8.86, 2.83], [4.55, 1.42, 1.44], [0.59, 8.19, 4.94], [0.32, 1.09, 6.0], [8.88, 2.99, 0.1], [1.07, 5.69, 7.54], [3.08, 10.21, 8.59], [1.57, 3.71, 4.78]], "Fe": [[0.86, 0.46, 2.52], [2.66, 9.14, 0.04], [8.49, 3.7, 1.93], [8.82, 3.24, 8.57], [9.45, 9.46, 8.84], [5.92, 8.82, 6.77], [0.55, 8.08, 10.44], [9.86, 7.57, 6.98], [5.4, 2.91, 4.61], [6.87, 8.85, 4.53], [8.66, 4.06, 6.27], [3.88, 8.03, 2.11], [6.41, 0.52, 5.69], [9.58, 5.44, 8.0], [1.01, 5.48, 9.75], [5.6, 6.89, 3.55], [2.49, 5.24, 6.13], [3.51, 9.07, 6.79], [4.93, 4.6, 6.83], [2.17, 0.59, 6.86], [1.85, 9.83, 4.74], [6.59, 5.12, 1.33], [2.26, 1.78, 1.01], [4.16, 7.23, 10.51], [9.64, 9.94, 1.08], [2.08, 6.7, 1.14], [7.68, 2.31, 4.26], [7.71, 9.22, 2.38], [0.16, 1.01, 8.16], [0.58, 3.26, 2.86], [3.93, 0.78, 5.11], [5.36, 9.93, 1.11], [3.13, 2.9, 6.21], [8.82, 1.06, 9.79], [1.99, 4.13, 1.0], [1.67, 1.63, 4.56], [8.83, 7.68, 0.62], [10.08, 2.66, 4.88], [4.21, 3.25, 0.35], [6.79, 2.8, 6.84], [4.47, 6.93, 5.95], [2.76, 4.26, 8.57], [5.5, 6.84, 8.09], [5.23, 5.19, 9.76], [8.39, 5.29, 10.28], [4.48, 9.13, 4.59], [6.09, 1.1, 10.22], [8.21, 9.29, 6.52], [5.94, 2.86, 2.1], [5.56, 0.63, 3.24], [3.81, 0.6, 10.26], [7.08, 10.46, 8.21], [0.02, 9.71, 6.4], [1.68, 7.55, 6.54], [1.94, 5.17, 3.29], [1.32, 9.22, 8.37], [4.68, 0.57, 7.63], [10.12, 1.88, 1.27], [2.48, 1.86, 8.79], [6.94, 3.28, 10.32]], "Si": [[6.59, 4.63, 3.64], [9.15, 8.08, 4.68], [9.02, 4.5, 3.97], [7.51, 9.62, 10.47], [7.08, 4.9, 8.14], [0.8, 0.23, 10.33], [4.19, 4.99, 4.51]], "Ti": [[8.14, 6.61, 2.87], [3.22, 10.37, 2.54], [4.22, 5.39, 1.95], [2.93, 6.87, 8.53], [8.75, 1.27, 6.8], [9.65, 0.09, 4.14], [10.39, 5.44, 1.56], [3.34, 2.74, 3.13], [6.3, 7.46, 0.82], [0.38, 8.3, 2.6], [2.69, 7.31, 4.15], [4.98, 2.81, 8.6], [7.72, 7.55, 8.66], [5.12, 9.15, 9.24], [7.48, 6.37, 5.84], [0.67, 3.32, 6.96], [7.75, 1.15, 1.71], [0.41, 3.02, 9.84], [0.18, 5.84, 5.15]]}}, "density": {"method": "The volume that VASP's r²SCAN gave after the learned potential's quench.", "known_error": "Against 31 measured amorphous metals it was 3% high on average, and its root-mean-square error in a change was 9%.", "g_per_cm3": 6.47}}